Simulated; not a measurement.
{"formula": "Mg14MnTiO16", "space_group": "Pmmm", "property": "magnetic ground state among collinear orders", "method": {"name": "r²SCAN+U (U = 1.7 eV on Mn and 1.4 eV on Ti)", "program": "dft", "known_error": "On oxides and halides with a U in our tests, it told rightly whether a magnet has a net moment or is an antiferromagnet in 158 of 184, missed measured ordered moments by 0.3 μB on average, and gave an order to 10 of 11 that really have none. Its competing phases and elements may have used any of our builds. Put on one zero, their energies agreed within 0.13 meV per atom in nine of ten, but about one magnetic run in fifty ended in another state."}, "notes": ["The moments are spins alone, and a site's is that within a sphere whose radius is about 0.4 of its atom's shortest bond.", "A label such as O6 counts that element's sites, in the structure's order.", "In our tests on oxides, the gap in r²SCAN with a U missed measured ones by 0.5 eV on average, and was about as often too wide as too narrow."], "caution": "Some of these results are doubtful; see the notes after them.", "structure": {"cell": {"a": 4.236, "b": 8.473, "c": 8.514}, "sites": [["Mg", "1a", 0, 0, 0], ["Mg", "1e", 0, 0.5, 0], ["Mg", "2o", 0.5, 0.2502, 0], ["Mg", "2p", 0.5, 0.2476, 0.5], ["Mg", "2s", 0.5, 0, 0.2469], ["Mg", "2t", 0.5, 0.5, 0.2473], ["Mg", "4u", 0, 0.2509, 0.2471], ["Mn", "1c", 0, 0, 0.5], ["Ti", "1g", 0, 0.5, 0.5], ["O", "1b", 0.5, 0, 0], ["O", "1d", 0.5, 0, 0.5], ["O", "1f", 0.5, 0.5, 0], ["O", "1h", 0.5, 0.5, 0.5], ["O", "2m", 0, 0.2493, 0], ["O", "2n", 0, 0.2511, 0.5], ["O", "2q", 0, 0, 0.2418], ["O", "2r", 0, 0.5, 0.2387], ["O", "4v", 0.5, 0.2497, 0.2511]], "relaxed_in": "r²SCAN+U (U = 1.7 eV on Mn and 1.4 eV on Ti)", "starting_structure": "a calculated one from the Materials Project"}, "values": {"magnetic_order": "antiferromagnetic", "kind_of_order_is_decided_in_this_method": true, "net_moment_μB_per_formula_unit": 0.0, "site_moments_μB": {"Mn": [4.14, -4.14], "Ti": [1.28, -1.28], "O6": [0.03, -0.03], "O7": [0.04, -0.04]}, "list_of_orders": [{"order": "the ground state's order (spins opposed in all of the Mn–Mn pairs at 4.24 Å, all of the Mn–Ti pairs at 4.24 Å, all of the Ti–Ti pairs at 4.24 Å and none of the Mn–Mn pairs at 8.51 Å)", "energy_meV_per_magnetic_atom": -44}, {"order": "spins opposed in all of the Mn–Mn pairs at 4.24 Å, all of the Mn–Ti pairs at 4.24 Å, all of the Ti–Ti pairs at 4.24 Å and all of the Mn–Mn pairs at 8.51 Å", "energy_meV_per_magnetic_atom": -44}, {"order": "spins opposed in all of the Mn–Mn pairs at 4.24 Å, half of the Mn–Ti pairs at 4.24 Å, all of the Ti–Ti pairs at 4.24 Å and none of the Mn–Mn pairs at 8.51 Å", "energy_meV_per_magnetic_atom": -38}, {"order": "Mn opposed to Ti (spins opposed in none of the Mn–Mn pairs at 4.24 Å, all of the Mn–Ti pairs at 4.24 Å, none of the Ti–Ti pairs at 4.24 Å and none of the Mn–Mn pairs at 8.51 Å)", "energy_meV_per_magnetic_atom": -12.8}, {"order": "parallel spins", "energy_meV_per_magnetic_atom": 0}]}, "ground_state": {"method": "r²SCAN+U", "program": "dft", "energy_above_hull_meV_per_atom": 63}, "notes_on_the_results": {"notes": ["By their coarse meshes of k-points, the list's energies can be several meV off.", "The lowest calculated mixture of competing phases rests on the fitted energy of Mn, with which that metal's compounds are usually off by 0.1 eV for each of its atoms, and seldom by over 0.3. Alloys and other metal-rich compounds of Mn are left out in r²SCAN+U, and one of them might lower the mixture.", "Spins are opposed in all of the Mn–Mn pairs at 4.24 Å and in all of the Ti–Ti pairs at 4.24 Å. The spins form alternating (120) layers, 3.0 Å apart. The pairs that O bridges at over 140° are Mn–O–Mn at 4.24 Å (180°), all opposed; Ti–O–Ti at 4.24 Å (180°), all opposed; and Mn–O–Ti at 4.24 Å (180°), all opposed.", "This is the lowest state found from 12 collinear starts. The list's distances and energies, per Mn or Ti atom, are from rougher runs with fewer k-points, on the structure relaxed from parallel spins. With the two compared states relaxed and with the full k-points, this state lies 44 meV per Mn or Ti atom below parallel spins. The list leaves out further states, from −38 up.", "The electrons with a U may settle in several states, and this is the lowest that a search found in this cell."]}}